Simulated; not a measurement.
{"formula": "ZrFe4Al", "space_group": "F-43m", "property": "orbital make-up of the electronic states", "method": {"name": "r²SCAN, with Löwdin's projections of the states", "program": "our DFT code", "known_error": "In our tests on 61 crystals, our DFT code and VASP agreed within 0.05 eV on a centre and 1 point on a share nine times in ten, but another choice of orbitals often changes a share by 10 to 60% of itself, and typically moves a centre by 0.1 eV, or by 0.3 for an early metal's d and 0.7 for a metal's p."}, "notes": ["Our DFT code projects the states on free atoms' orbitals, made orthogonal by Löwdin's method, and our own script averages over energy, so counts and shares are approximate.", "A shell's centre is the mean energy of the middle 80% of its filled states, over all its element's atoms, and its marks are the means around their 10% and 90% points. Its count includes its share of the bonds, so a formally empty shell has one too.", "Energies are from the Fermi level, and states are counted down to −12 eV, or −17 for Zr 4d and Al 3p. A shell may have gaps between its marks, so its centre is a mean and needn't be a level. Weight in a distant band can pull a mark far out, and the centre too.", "Densities of states are of both spins, and are converged to about 5%, except beside narrow peaks and in dips. Those at the Fermi level are averaged over about 0.1 eV, so beside a steep edge they take in its tail.", "The rest of the states lies in shells that aren't named, such as most elements' outer s, or in no orbital, as between the atoms. Most metals' empty p shells aren't projected on, so their neighbours' counts and shares take in part of that weight.", "The remaining notes are on the crystal's structure and ground state.", "r²SCAN puts the magnetic metals Cr, Fe and Co too low in energy beside many of their compounds, so one that has been made can seem unstable, most of all where that element is among its competing phases.", "r²SCAN can give a metal moments that are too large, or that the real one lacks, and can choose the wrong order."], "values": {"filled_shells": {"Zr 4d": {"electrons_per_atom": 3.3, "centre_eV": -2.31, "lower_mark_eV": -4.9, "upper_mark_eV": -0.5}, "Fe 3d": {"electrons_per_atom": 6.8, "centre_eV": -2.25, "lower_mark_eV": -4.1, "upper_mark_eV": -0.7}, "Al 3p": {"electrons_per_atom": 2.5, "centre_eV": -3.33, "lower_mark_eV": -5.6, "upper_mark_eV": -0.9}}, "states_at_the_fermi_level_per_eV_per_atom": 0.72, "mean_states_per_eV_per_atom_in_ranges_from_the_fermi_level": {"−1.5 to 0 eV": 1.29, "−0.3 to 0 eV": 1.15, "0 to 0.3 eV": 0.47, "0 to 1.5 eV": 0.57}, "shares_at_the_fermi_level_percent": {"Fe 3d": 65, "Zr 4d": 13, "Al 3p": 7, "the rest": 15}, "states_at_the_fermi_level_per_eV_per_atom_of_its_element": {"Zr 4d": 0.57, "Fe 3d": 0.7, "Al 3p": 0.29}}, "structure": {"cell": {"a": 6.883}, "sites": [["Zr", "4a", 0, 0, 0], ["Fe", "16e", 0.6243, 0.6243, 0.6243], ["Al", "4c", 0.25, 0.25, 0.25]], "relaxed_in": "r²SCAN", "starting_structure": "a calculated one from the Materials Project"}, "ground_state": {"method": "r²SCAN", "program": "our DFT code", "energy_above_hull_meV_per_atom": 38, "magnetic_order": "ferrimagnetic"}, "notes_on_the_results": {"notes": ["Within 1.5 eV of the Fermi level the density of states, per eV and atom and averaged over about 0.1 eV, is highest (2.16) at −1.25 eV. It stays above half of that from −1.53 to −0.78 eV, which reaches beyond those 1.5 eV. Within 1.5 eV of the Fermi level it is lowest (0.40) at +0.50 eV."]}, "run_times": {"this_property": ["Our DFT code, r²SCAN single point with density of states (6 atoms, 9×9×9 k-mesh, 17×17×17 k-mesh for the density of states, spin-polarised): 62 s on 4 vCPUs (AMD EPYC)."]}}